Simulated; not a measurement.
{"formula": "ZrPt", "space_group": "Pnma", "property": "relaxed structure and formation energy", "method": {"name": "r²SCAN", "program": "dft", "known_error": "On alloys and other crystals with few anions or none in our tests, it missed measured formation enthalpies by 0.05 eV per atom and volumes by 1.5% on average. Its competing phases and elements may have used any of our builds. Put on one zero, their energies agreed within 0.13 meV per atom in nine of ten, but about one magnetic run in fifty ended in another state."}, "notes": ["A learned potential took the relaxation's first steps, and DFT finished it. No distortion of lower symmetry was looked for, except any that an order of spins or orbitals brings, so the crystal may be unstable against one.", "The values with spin–orbit coupling rest on a further run, with no atom moved. All the others leave it out.", "The hull is built from a list of measured and predicted phases of these elements, in the same method. Most of those were relaxed by a learned potential and then loosely by DFT, which in a few left the potential's cell as it was.", "In our tests the cohesive energies of 22 transition metals missed by 0.4 eV per atom on average, and a compound carries its elements' errors in proportion.", "The states at the Fermi level are averaged over about 0.1 eV.", "The formation energy is relative to ω-Zr (lower in r²SCAN than its usual form) and fcc Pt."], "structure": {"cell": {"a": 6.444, "b": 4.355, "c": 5.451}, "sites": [["Zr", "4c", 0.1784, 0.25, 0.1432], ["Pt", "4c", 0.0455, 0.25, 0.6615]], "relaxed_in": "r²SCAN", "before_relaxation": {"source": "a calculated one from the Alexandria database", "space_group": "Pnma", "cell": {"a": 6.45, "b": 4.391, "c": 5.485}, "sites": [["Zr", "4c", 0.1768, 0.25, 0.142], ["Pt", "4c", 0.045, 0.25, 0.6598]]}}, "values": {"formation_energy_eV_per_atom": -1.19, "energy_above_hull_meV_per_atom": 17, "cohesive_energy_eV_per_atom": 6.88, "band_gap_eV": 0.0, "states_at_fermi_level_per_eV_per_atom": 0.65, "unenhanced_sommerfeld_coefficient_mJ_per_K2_per_mol_of_atoms": 1.53, "density_g_per_cm3": 12.43, "volume_Å3_per_atom": 19.12, "magnetic_order": "none", "formation_energy_with_spin_orbit_eV_per_atom": -1.186, "band_gap_with_spin_orbit_eV": 0.0, "states_at_fermi_level_with_spin_orbit_per_eV_per_atom": 0.59, "dimensions_of_bonding": 3, "is_polar": false, "nearest_neighbours_Å": {"Zr–Pt": 2.76}, "neighbours": {"Zr": "7 Pt at 2.76 to 2.95 Å and 8 Zr (2 at 3.43, 2 at 3.53 and 4 at 3.61 Å)", "Pt": "7 Zr at 2.76 to 2.95 Å and 2 Pt at 2.86 Å"}, "lowest_mixture_of_other_formulas": [{"formula": "Zr7Pt10", "space_group": "Cmce", "share_of_atoms": 0.586, "formation_energy_eV_per_atom": -1.187, "structure_is_from": "the Materials Project"}, {"formula": "Zr5Pt3", "space_group": "P6_3/mcm", "share_of_atoms": 0.414, "formation_energy_eV_per_atom": -0.904, "structure_is_from": "the Materials Project"}], "energy_above_that_mixture_meV_per_atom": -120}, "measured": ["Measured on PtZr (Cmcm): band gap 0 eV (a metal, no gap).", "Measured on PtZr (A3): band gap 0 eV (a metal, no gap).", "Measured on PtZr (Cmcm): formation enthalpy -190 kJ/mol.", "Measured on ZrPt (Pm-3m): volume 18.13 Å³/atom (diffraction)."], "notes_on_the_results": {"notes": ["The crystal lies 17 meV per atom above another structure of this formula, one from the Materials Project in space group Cmcm. That structure has a formation energy of −1.207 eV per atom and 19.1 Å³ per atom, and is listed with 4 atoms in its primitive cell. On its own mesh of k-points, that structure's gap is zero in r²SCAN. The Materials Project or the COD lists a sample in that space group.", "No lower state came from starting with parallel or opposed spins."]}, "run_times": {"relaxation_and_ground_state": ["The learned potential PET-MAD, first guess at the structure, which DFT may not use (8 atoms): 11 s on 4 vCPUs (AMD EPYC).", "r²SCAN single point, 10 runs (8 atoms): from 14 s (240 k-points, light settings) to 36 s (240 k-points, spin-polarised, light settings) on 4 vCPUs (Intel Xeon), summing to 4.3 min.", "r²SCAN single point, 2 runs (16 atoms, 120 k-points, spin-polarised, light settings): 11 to 13 s each on 16 vCPUs (AMD EPYC).", "r²SCAN relaxation (8 atoms, 240 k-points, 6 steps): 5 s on 16 vCPUs (AMD EPYC).", "r²SCAN single point with band energies (8 atoms, 300 k-points, bands at 256 k-points): 9 s on 16 vCPUs (AMD EPYC).", "r²SCAN single point with density of states (8 atoms, 180 k-points, 1,440-point k-mesh for the density of states): 9 s on 16 vCPUs (AMD EPYC).", "r²SCAN+SOC single point with density of states (8 atoms, 180 k-points, 1,440-point k-mesh for the density of states): 37 s on 16 vCPUs (Intel Xeon).", "Together these used 40 vCPU-minutes."]}}